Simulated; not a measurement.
{"formula": "C5H12ClN", "space_group": "P2_1/c", "property": "Bader charges", "method": {"name": "r²SCAN+rVV10, with Bader's analysis of the density", "program": "our DFT code", "known_error": "In our tests on over 100 crystals, our DFT code's and VASP's mean charges of an element differed by 0.01 e in the median, and by about 0.3 e at most, in perchlorates, where our DFT code's match a calculation with all the electrons."}, "notes": ["Sites are numbered by element in the order of the structure's list, and are given only where an element's atoms differ by 0.05 e or more.", "A Bader charge is not an oxidation state: in a salt it's usually smaller, and in an alloy it also counts how the atoms share the space.", "Our own script averages the atoms' charges, and gives any maximum of the density on a bond between two like atoms of a non-metal or metalloid to those atoms.", "The remaining notes are on the crystal's structure and ground state.", "In a crystal of molecules, the gap in r²SCAN+rVV10 was typically 35 to 45% narrower than by G₀W₀ in our tests."], "structure": {"cell": {"a": 6.555, "b": 15.206, "c": 8.069, "beta": 124.29}, "sites": [["C", "4e", 0.1261, 0.1517, 0.3138], ["C", "4e", 0.2375, 0.5779, 0.4498], ["C", "4e", 0.2459, 0.6322, 0.1735], ["C", "4e", 0.3063, 0.0896, 0.4809], ["C", "4e", 0.3401, 0.7256, 0.1957], ["H", "4e", 0.1086, 0.616, 0.0162], ["H", "4e", 0.1345, 0.2184, 0.3683], ["H", "4e", 0.145, 0.5718, 0.5263], ["H", "4e", 0.1615, 0.1551, 0.197], ["H", "4e", 0.1975, 0.7259, 0.6588], ["H", "4e", 0.2785, 0.0881, 0.6023], ["H", "4e", 0.283, 0.0233, 0.421], ["H", "4e", 0.3978, 0.5853, 0.2352], ["H", "4e", 0.3994, 0.7356, 0.095], ["H", "4e", 0.4288, 0.5595, 0.5198], ["H", "4e", 0.4987, 0.7364, 0.349], ["H", "4e", 0.4954, 0.1111, 0.5436], ["N", "4e", 0.1292, 0.6202, 0.2833], ["Cl", "4e", 0.1386, 0.0976, 0.8701]], "relaxed_in": "r²SCAN+rVV10", "starting_structure": "a measured one from the Crystallography Open Database"}, "values": {"mean_charges_e": {"C": 0.24, "H": 0.07, "N": -1.29, "Cl": -0.73}, "charges_of_unlike_sites_e": {"C1": 0.3, "C2": 0.66, "C3": 0.3, "C4": -0.04, "C5": -0.03, "H1": 0.1, "H2": 0.07, "H3": 0.18, "H4": 0.08, "H5": 0.04, "H6": 0.04, "H7": 0.04, "H8": 0.06, "H9": 0.02, "H10": 0.16, "H11": 0.03, "H12": 0.02}, "mean_basin_volumes_Å3": {"C": 9.3, "H": 6.1, "N": 10.7, "Cl": 34.2}}, "ground_state": {"method": "r²SCAN+rVV10", "program": "our DFT code", "energy_above_hull_meV_per_atom": 145, "magnetic_order": "none"}, "notes_on_the_results": {"notes": ["The remaining notes are on the crystal's structure and ground state.", "Its volume ends 5% smaller than in the measured structure from which it began. The calculation leaves out thermal and zero-point expansion."]}, "run_times": {"this_property": ["Our DFT code, r²SCAN+rVV10 single point with Bader charges (76 atoms, 60 k-points): 37 s on 16 vCPUs (Intel Xeon)."]}}